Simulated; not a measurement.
{"formula": "Li2AgIrF8", "space_group": "Cmmm", "property": "band gap", "method": {"name": "HSE06, without phonons or spin–orbit coupling", "program": "The DFT code (and the DFT code for the ground state's spin–orbit coupling)", "known_error": "In our one test on a magnet of a 4d or 5d metal HSE06's gap was about 2 eV wider than the measured one, and in 44 magnetic insulators of 3d metals it missed by 0.7 eV on average."}, "notes": ["Whether the gap is direct is judged in the zone of the magnetic cell, which is twice as large as the crystal's primitive cell and folds its bands.", "Spin–orbit coupling, which is left out, may change this gap.", "An atomic sphere holds only a third to three quarters of a 4d or 5d ion's spin.", "The remaining notes are on the crystal's structure and ground state.", "The magnetic orders were compared without spin–orbit coupling, which is strong on Ir, and can change which is lowest.", "r²SCAN can choose the wrong magnetic order, or give one to a crystal that really has none."], "structure": {"cell": {"a": 6.483, "b": 6.563, "c": 6.818}, "sites": [["Li", "4k", 0, 0, 0.2238], ["Ag", "2b", 0.5, 0, 0], ["Ir", "2c", 0.5, 0, 0.5], ["F", "4i", 0, 0.1885, 0], ["F", "4j", 0, 0.2084, 0.5], ["F", "8o", 0.2995, 0, 0.2878]], "relaxed_in": "r²SCAN", "starting_structure": "a calculated one from the Alexandria database"}, "values": {"band_gap_eV": 1.71, "gap_type": "indirect", "least_direct_gap_eV": 1.78, "band_gap_with_spin_orbit_eV": null, "sizes_of_the_largest_moments_within_atomic_spheres_μB": {"Ag": 0.57, "Ir": 0.55, "F": 0.11}}, "ground_state": {"method": "r²SCAN", "program": "The DFT code, and the DFT code for spin–orbit coupling, in r²SCAN's locally collinear form", "energy_above_hull_meV_per_atom": 26, "band_gap_eV": 0.38, "band_gap_with_spin_orbit_eV": 0.48, "magnetic_order": "antiferromagnetic"}, "notes_on_the_results": {"notes": ["HSE06 with spin–orbit coupling isn't set up here for magnets. The change that the coupling makes in r²SCAN would leave a gap of 1.81 eV, but what it does to this partly filled shell there needn't hold in HSE06.", "The remaining notes are on the crystal's structure and ground state.", "The two runs' gaps are 0.49 eV with the coupling and 0.39 eV without it, and the gap that is given adds that change to the ground state's own.", "With spin–orbit coupling, Ir's spin density can point many ways within each atom, and r²SCAN has no unique form for that. The run with it takes the locally collinear form, which follows the spin's direction at each point. The gap and Ir's spin can depend strongly on that choice, and on the code. The projected form, which is the DFT code's default and takes only the spin along one axis, tends to give narrower gaps, and the multicollinear form wider ones. None is known to be the most accurate."]}, "run_times": {"this_property": ["HSE06 single point with band energies (24 atoms, 30 k-points, bands at 8 k-points, spin-polarised): 63 s on 16 vCPUs (Intel Xeon)."]}}